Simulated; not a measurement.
{"formula": "BaAg2SbTe4", "space_group": "I222", "property": "Bader charges", "method": {"name": "r²SCAN+rVV10, with Bader's analysis of the density", "program": "our DFT code", "known_error": "In our tests on over 100 crystals, our DFT code's and VASP's mean charges of an element differed by 0.01 e in the median, and by about 0.3 e at most, in perchlorates, where our DFT code's match a calculation with all the electrons."}, "notes": ["A Bader charge is not an oxidation state: in a salt it's usually smaller, and in an alloy it also counts how the atoms share the space.", "Our own script averages the atoms' charges, and gives any maximum of the density on a bond between two like atoms of a non-metal or metalloid to those atoms.", "Electrons between the atoms, as in an electride, count as an atom's unless the density has a maximum there.", "The values leave out spin–orbit coupling."], "structure": {"cell": {"a": 7.587, "b": 8.058, "c": 8.777}, "sites": [["Ag", "4i", 0, 0, 0.3331], ["Ba", "2b", 0.5, 0, 0], ["Sb", "2d", 0, 0.5, 0], ["Te", "8k", 0.217, 0.2927, 0.1883]], "relaxed_in": "r²SCAN+rVV10", "starting_structure": "a calculated one from the Alexandria database"}, "values": {"mean_charges_e": {"Ag": 0.13, "Ba": 1.43, "Sb": 0.56, "Te": -0.56}, "mean_basin_volumes_Å3": {"Ag": 24.0, "Ba": 28.8, "Sb": 27.5, "Te": 40.7}}, "ground_state": {"method": "r²SCAN+rVV10", "program": "our DFT code", "energy_above_hull_meV_per_atom": 119, "magnetic_order": "none"}, "run_times": {"this_property": ["Our DFT code, r²SCAN+rVV10 single point with Bader charges (8 atoms, 7×7×7 k-mesh): 22 s on 16 vCPUs (AMD EPYC)."]}}